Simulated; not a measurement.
{"formula": "Rb3(B12H12)I", "space_group": "R-3m", "property": "relaxed structure and formation energy", "method": {"name": "r²SCAN", "program": "dft", "known_error": "On compounds other than oxides and halides in our tests, it missed measured formation enthalpies by 0.06 eV per atom and volumes by 1.6% on average."}, "notes": ["A learned potential took the relaxation's first steps, and DFT finished it. No distortion of lower symmetry was looked for, except any that an order of spins or orbitals brings, so the crystal may be unstable against one.", "The values with spin–orbit coupling rest on a further run, with no atom moved. All the others leave it out.", "The hull is built from a list of measured and predicted phases of these elements, in the same method. Most of those were relaxed by a learned potential and then loosely by DFT, which in a few left the potential's cell as it was.", "The formation energy leaves out zero-point energy, which matters with so much hydrogen.", "A label such as B1 counts that element's sites, in the structure's order.", "Our list of phases has no other structure of this formula, so none was compared.", "The gap in r²SCAN is typically 20 to 30% too narrow, by our tests.", "With spin–orbit coupling a gap in r²SCAN is usually too narrow, so it needn't be nearer the real one than the gap without."], "structure": {"cell": {"a": 10.406, "c": 11.498}, "sites": [["Rb", "9d", 0.5, 0, 0.5], ["B", "18h", 0.0568, 0.9432, 0.3832], ["B", "18h", 0.0921, 0.9079, 0.5277], ["H", "18h", 0.0972, 0.9028, 0.3006], ["H", "18h", 0.1574, 0.8426, 0.5483], ["I", "3a", 0, 0, 0]], "relaxed_in": "r²SCAN", "before_relaxation": {"source": "a calculated one from the Materials Project", "space_group": "R-3m", "cell": {"a": 10.473, "c": 11.817}, "sites": [["Rb", "9d", 0.5, 0, 0.5], ["B", "18h", 0.0566, 0.9434, 0.386], ["B", "18h", 0.0917, 0.9083, 0.5269], ["H", "18h", 0.097, 0.903, 0.3053], ["H", "18h", 0.157, 0.843, 0.5468], ["I", "3a", 0, 0, 0]]}}, "values": {"formation_energy_eV_per_atom": -0.509, "energy_above_hull_meV_per_atom": 2, "cohesive_energy_eV_per_atom": 4.29, "band_gap_eV": 5.2, "gap_is_direct": false, "least_direct_gap_eV": 5.22, "density_g_per_cm3": 2.43, "volume_Å3_per_atom": 12.84, "magnetic_order": "none", "formation_energy_with_spin_orbit_eV_per_atom": -0.507, "band_gap_with_spin_orbit_eV": 4.96, "least_direct_gap_with_spin_orbit_eV": 4.98, "dimensions_of_bonding": 3, "is_polar": false, "nearest_neighbours_Å": {"B–H": 1.2, "Rb–H": 3.03, "H–I": 3.45}, "neighbours": {"Rb": "10 H (4 at 3.03, 4 at 3.14 and 2 at 3.28 Å) and 2 I at 3.56 Å (I–Rb–I 180°)", "B1": "1 H at 1.20 Å and 5 B (2 at 1.77 and 3 at 1.78 Å)", "B2": "1 H at 1.20 Å and 5 B at 1.78 Å", "H1": "1 B at 1.20 Å and 2 Rb at 3.03 Å", "H2": "1 B at 1.20 Å and 3 Rb (2 at 3.14 and 1 at 3.28 Å)", "I": "6 H at 3.45 Å and 6 Rb at 3.56 Å"}, "shortest_distances_of_other_pairs_Å": {"Rb–B": 3.63}, "lowest_mixture_of_other_formulas": [{"formula": "Rb2B12H12", "space_group": "Fm-3", "share_of_atoms": 0.929, "formation_energy_eV_per_atom": -0.417, "structure_is_from": "the Materials Project"}, {"formula": "RbI", "space_group": "Fm-3m", "share_of_atoms": 0.071, "formation_energy_eV_per_atom": -1.728, "structure_is_from": "the Materials Project"}], "energy_above_that_mixture_meV_per_atom": 2}, "measured": ["Measured: volume 12.90 Å³/atom (diffraction)."], "notes_on_the_results": {"notes": ["The formation energy is relative to bcc Rb, α-rhombohedral B, H₂ molecules and solid I₂.", "The relaxed crystal is itself among the listed phases, one from the Materials Project, and the Materials Project or the COD lists a sample in its space group.", "No moments survive from a start with parallel spins.", "The band gap is indirect, from the zone-boundary point k = (0.5, 0, 0.5) to Γ. The least direct gap lies at Γ. Here k is in the reciprocal axes of the conventional cell."]}, "run_times": {"relaxation_and_ground_state": ["The learned potential PET-MAD, first guess at the structure, which DFT may not use (28 atoms): 14 s on 4 vCPUs (AMD EPYC).", "r²SCAN single point, 2 runs (28 atoms): 6 s (3×3×3 k-mesh) and 39 s (32 k-points, spin-polarised) on 4 vCPUs (AMD EPYC).", "r²SCAN relaxation, 2 runs (28 atoms): 18 s (112 k-points, 2 steps) and 24 s (32 k-points, 6 steps) on 16 vCPUs (AMD EPYC).", "r²SCAN single point with band energies, 2 runs (28 atoms, 32 k-points): 7 s (bands at 27 k-points) and 8 s (bands at 43 k-points) on 16 vCPUs (AMD EPYC).", "r²SCAN+SOC single point with band energies, 2 runs (28 atoms, 3×3×3 k-mesh): 14 s (bands at 7 k-points) and 5.0 min (with a search for the band edges) on 16 vCPUs (AMD EPYC).", "Together these used 1.7 vCPU-hours."]}}